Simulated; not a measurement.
{"formula": "Zr3NiSi2", "space_group": "Pnma", "property": "relaxed structure and formation energy", "method": {"name": "r²SCAN", "program": "dft", "known_error": "On alloys and other crystals with few anions or none in our tests, it missed measured formation enthalpies by 0.05 eV per atom and volumes by 1.5% on average. Its competing phases and elements may have used any of our builds. Put on one zero, their energies agreed within 0.13 meV per atom in nine of ten, but about one magnetic run in fifty ended in another state."}, "notes": ["A learned potential took the relaxation's first steps, and DFT finished it. No distortion of lower symmetry was looked for, except any that an order of spins or orbitals brings, so the crystal may be unstable against one.", "The hull is built from a list of measured and predicted phases of these elements, in the same method. Most of those were relaxed by a learned potential and then loosely by DFT, which in a few left the potential's cell as it was.", "In our tests the cohesive energies of 22 transition metals missed by 0.4 eV per atom on average, and a compound carries its elements' errors in proportion.", "The states at the Fermi level are averaged over about 0.1 eV.", "A label such as Zr1 counts that element's sites, in the structure's order.", "The formation energy is relative to ω-Zr (lower in r²SCAN than its usual form), ferromagnetic fcc Ni and diamond Si.", "Our list of phases has no other structure of this formula, so none was compared."], "structure": {"cell": {"a": 10.643, "b": 3.845, "c": 10.409}, "sites": [["Zr", "4c", 0.0479, 0.25, 0.1214], ["Zr", "4c", 0.206, 0.25, 0.8078], ["Zr", "4c", 0.3788, 0.25, 0.067], ["Ni", "4c", 0.137, 0.25, 0.3629], ["Si", "4c", 0.307, 0.25, 0.5054], ["Si", "4c", 0.4746, 0.25, 0.8145]], "relaxed_in": "r²SCAN", "before_relaxation": {"source": "a calculated one from the Alexandria database", "space_group": "Pnma", "cell": {"a": 10.692, "b": 3.871, "c": 10.395}, "sites": [["Zr", "4c", 0.0469, 0.25, 0.121], ["Zr", "4c", 0.206, 0.25, 0.8082], ["Zr", "4c", 0.3777, 0.25, 0.0685], ["Ni", "4c", 0.1365, 0.25, 0.3643], ["Si", "4c", 0.3077, 0.25, 0.507], ["Si", "4c", 0.4751, 0.25, 0.8143]]}}, "values": {"formation_energy_eV_per_atom": -0.844, "energy_above_hull_meV_per_atom": 38, "cohesive_energy_eV_per_atom": 6.02, "band_gap_eV": 0.0, "states_at_fermi_level_per_eV_per_atom": 0.65, "unenhanced_sommerfeld_coefficient_mJ_per_K2_per_mol_of_atoms": 1.54, "density_g_per_cm3": 6.06, "volume_Å3_per_atom": 17.75, "magnetic_order": "none", "dimensions_of_bonding": 3, "is_polar": false, "nearest_neighbours_Å": {"Ni–Si": 2.32, "Zr–Ni": 2.61, "Zr–Si": 2.75}, "neighbours": {"Zr1": "1 Ni at 2.69 Å, 5 Si (2 at 2.75, 2 at 2.79 and 1 at 2.88 Å) and 11 Zr at 3.34 to 3.84 Å", "Zr2": "2 Ni at 2.61 Å, 5 Si (4 at 2.77 to 2.86 and 1 at 3.33 Å) and 6 Zr at 3.26 to 3.67 Å", "Zr3": "5 Si (2 at 2.77, 1 at 2.82 and 2 at 2.83 Å), 3 Ni (1 at 2.84 and 2 at 2.87 Å) and 7 Zr at 3.26 to 3.71 Å", "Ni": "3 Si (2 at 2.32 and 1 at 2.34 Å) and 6 Zr at 2.61 to 2.87 Å", "Si1": "1 Ni at 2.34 Å and 8 Zr (7 at 2.75 to 2.88 and 1 at 3.33 Å)", "Si2": "2 Ni at 2.32 Å (112° apart) and 7 Zr at 2.77 to 2.86 Å"}, "shortest_distances_of_other_pairs_Å": {"Si–Si": 3.68, "Ni–Ni": 3.84}, "lowest_mixture_of_other_formulas": [{"formula": "Zr2Si", "space_group": "I4/mcm", "share_of_atoms": 0.5, "formation_energy_eV_per_atom": -0.827, "structure_is_from": "the Materials Project"}, {"formula": "ZrNiSi", "space_group": "Pnma", "share_of_atoms": 0.5, "formation_energy_eV_per_atom": -0.936, "structure_is_from": "the Materials Project"}], "energy_above_that_mixture_meV_per_atom": 38}, "notes_on_the_results": {"notes": ["The relaxed crystal is itself among the listed phases, one from Alexandria.", "No lower state came from starting with parallel or opposed spins."]}, "run_times": {"relaxation_and_ground_state": ["The learned potential PET-OMat, first guess at the structure, which DFT may not use (24 atoms): 7 s on 4 vCPUs (AMD EPYC).", "r²SCAN single point, 2 runs (24 atoms): 24 s (84 k-points, light settings) and 32 s (24 k-points, spin-polarised) on 4 vCPUs (Intel Xeon).", "r²SCAN single point, 10 runs: from 9 s (24 atoms, 108 k-points, light settings) to 59 s (48 atoms, 54 k-points, spin-polarised, light settings) on 16 vCPUs (AMD EPYC), summing to 4.2 min.", "r²SCAN relaxation (24 atoms, 90 k-points, 6 steps): 19 s on 16 vCPUs (AMD EPYC).", "r²SCAN single point with band energies (24 atoms, 108 k-points, bands at 129 k-points): 30 s on 16 vCPUs (AMD EPYC).", "Together these used 84 vCPU-minutes."]}}